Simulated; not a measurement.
{"formula": "Sc3RuGe3", "space_group": "C2/m", "property": "plasma frequency and Fermi velocity", "method": {"name": "r²SCAN", "program": "The DFT code and BoltzTraP2 26.3.1", "known_error": "In our tests on 28 metals, its plasma frequencies missed the measured ones by 13% in the median and were mostly too high, most of all in the magnets Fe and FeSn, at 1.7 and 2.6 times the measured."}, "notes": ["BoltzTraP2 interpolated the bands from 614 irreducible k-points. The sums over the Fermi surface are at 300 K, without spin–orbit coupling. The plasma frequency is Drude's, unscreened. All electrons are taken to have one mean free path λ, which isn't calculated. Correlations that make electrons heavier are left out."], "structure": {"cell": {"a": 10.195, "b": 4.092, "c": 13.12, "beta": 110.07}, "sites": [["Sc", "4i", 0.0225, 0, 0.3766], ["Sc", "4i", 0.0987, 0, 0.921], ["Sc", "4i", 0.2374, 0, 0.2281], ["Ru", "4i", 0.256, 0, 0.5904], ["Ge", "4i", 0.3687, 0, 0.4519], ["Ge", "4i", 0.3732, 0, 0.9262], ["Ge", "4i", 0.4657, 0, 0.7641]], "relaxed_in": "r²SCAN", "starting_structure": "a calculated one from the Alexandria database"}, "values": {"plasma_frequency_eV": 2.42, "rms_fermi_velocity_1e5_m_per_s": 3.24, "resistivity_times_mean_free_path_1e-16_ohm_m2": 28.1, "lowest_plasma_frequency_eV": 2.11, "highest_plasma_frequency_eV": 2.77, "resistivity_times_mean_free_path_along_best_axis_1e-16_ohm_m2": 22.3, "resistivity_times_mean_free_path_along_worst_axis_1e-16_ohm_m2": 37.8}, "ground_state": {"method": "r²SCAN", "program": "dft", "energy_above_hull_meV_per_atom": 32, "magnetic_order": "none"}, "notes_on_the_results": {"notes": ["The plasma frequency is 2.77 eV at 4° from a, 2.34 along b and 2.11 at 4° from the normal to the ab plane, with a root mean square of 2.42. On their own k-mesh, these sums have 0.39 states per eV and atom at the Fermi level.", "The resistivity times λ is 22.3 × 10⁻¹⁶ Ω m² at 5° from a, 28.4 along b and 37.8 at 5° from the normal to the ab plane, with a harmonic mean of 28.1."]}, "run_times": {"this_property": ["r²SCAN single point with band energies, 5 runs (14 atoms, 200 k-points): from 11 s (bands at 82 k-points) to 76 s (bands at 320 k-points) on 16 vCPUs, summing to 2.7 min.", "BoltzTraP2, band interpolation and Boltzmann transport, 3 runs (14 atoms, 8 bands): from 3 s (238 irreducible k-points) to 6 s (614 irreducible k-points) on 4 vCPUs (Intel Xeon), summing to 13 s.", "Together these used 44 vCPU-minutes."]}}